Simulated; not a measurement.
{"formula": "Rb3Y2PuTe6", "space_group": "C2/m", "property": "magnetic ground state among collinear orders", "method": {"name": "r²SCAN+rVV10", "program": "dft", "known_error": "On compounds of Ce, Yb and the actinides in our tests, it told rightly whether a magnet has a net moment or is an antiferromagnet in 29 of 41, and gave moments to 30 of 43 that have no magnetic order."}, "notes": ["The moments are spins alone, and a site's is that within a sphere whose radius is about 0.4 of its atom's shortest bond.", "The values with spin–orbit coupling rest on a further run, with no atom moved and the spins started along c. All the others leave it out. A small change in an actinide's spin doesn't show that the coupling matters little.", "A partly filled 5f shell has several states in r²SCAN, and a calculation can end in one that is up to 0.1 eV per atom above the lowest, with another gap and another ranking of the magnetic orders.", "The moments on plutonium are the spins alone, without the orbital moment, which opposes the spin and is usually as large or larger. The real moments on plutonium, and their order, may be quite different, or they may vanish. With five 5f electrons plutonium's real moment is about 1 μB at most, and with six it is zero, so a larger spin here doesn't mean a larger real moment.", "With moments on an open 5f shell, the gap in r²SCAN+rVV10 was typically one to two thirds of HSE06's in our tests, both without spin–orbit coupling, which may narrow them.", "The nearest spins form triangles, whose three spins can't all be opposed. So a non-collinear order, which this search leaves out, may be lower."], "caution": "Some of these results are doubtful; see the notes after them.", "values": {"magnetic_order": "antiferromagnetic", "kind_of_order_is_decided_in_this_method": true, "net_moment_μB_per_formula_unit": 0.0, "site_moments_μB": {"Pu": [4.97, -4.97]}, "with_spin_orbit": {"sizes_of_spin_moments_μB": {"Pu": 4.79}}, "without_it_on_the_same_k_points": {"sizes_of_spin_moments_μB": {"Pu": 4.97}}, "list_of_orders": [{"order": "the ground state's order (spins opposed in all of the Pu–Pu pairs at 7.82 Å, half at 7.86 Å and none at 8.81 Å)", "energy_meV_per_magnetic_atom": -1.4}, {"order": "spins opposed in all of the Pu–Pu pairs at 7.82 Å, half at 7.86 Å and all at 8.81 Å", "energy_meV_per_magnetic_atom": -1.2}, {"order": "spins opposed in none of the Pu–Pu pairs at 7.82 Å, none at 7.86 Å and all at 8.81 Å", "energy_meV_per_magnetic_atom": -0.1}, {"order": "parallel spins", "energy_meV_per_magnetic_atom": 0}]}, "structure": {"cell": {"a": 7.838, "b": 13.609, "c": 8.811, "beta": 107.3}, "sites": [["Rb", "2a", 0, 0, 0], ["Rb", "4g", 0, 0.335, 0], ["Y", "4h", 0, 0.1669, 0.5], ["Pu", "2d", 0, 0.5, 0.5], ["Te", "4i", 0.2292, 0, 0.7021], ["Te", "8j", 0.2369, 0.3307, 0.7029]], "relaxed_in": "r²SCAN+rVV10", "starting_structure": "a calculated one from the Alexandria database"}, "ground_state": {"method": "r²SCAN+rVV10", "program": "dft", "energy_above_hull_meV_per_atom": 0}, "notes_on_the_results": {"notes": ["By their coarse meshes of k-points, the list's energies can be several meV off.", "Spins are opposed in 2/3 of the Pu–Pu pairs at 7.85 Å and in none at 8.81 Å. The spins form alternating (110) layers, 6.6 Å apart. With its spins parallel, the net moment is 5.00 μB per formula unit, which counts the spin outside the spheres too.", "This is the lowest state found from six collinear starts. The list's distances and energies, per Pu, are from rougher runs with fewer k-points, on the structure relaxed from parallel spins. With the two compared states relaxed and with the full k-points, this state lies 2.0 meV per Pu below parallel spins. The list leaves out further states, from +0.6 up.", "In its magnetic order, a distortion strains the crystal by up to 0.2%, which is averaged out in the structure that is given."]}}